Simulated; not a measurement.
{"formula": "Pd2Pt8Al", "space_group": "Immm", "property": "Bader charges", "method": {"name": "r²SCAN, with Bader's analysis of the density", "program": "our DFT code", "known_error": "In our tests on over 100 crystals, our DFT code's and VASP's mean charges of an element differed by 0.01 e in the median, and by about 0.3 e at most, in perchlorates, where our DFT code's match a calculation with all the electrons."}, "notes": ["Sites are numbered by element in the order of the structure's list, and are given only where an element's atoms differ by 0.05 e or more.", "A Bader charge is not an oxidation state: in a salt it's usually smaller, and in an alloy it also counts how the atoms share the space.", "Our own script averages the atoms' charges, and gives any maximum of the density on a bond between two like atoms of a non-metal or metalloid to those atoms.", "Electrons between the atoms, as in an electride, count as an atom's unless the density has a maximum there.", "The values leave out spin–orbit coupling."], "structure": {"cell": {"a": 3.838, "b": 7.76, "c": 11.649}, "sites": [["Pd", "4i", 0, 0, 0.1546], ["Pt", "4g", 0, 0.2512, 0], ["Pt", "4j", 0.5, 0, 0.3368], ["Pt", "8l", 0, 0.2492, 0.3349], ["Al", "2c", 0.5, 0.5, 0]], "relaxed_in": "r²SCAN", "starting_structure": "a calculated one from the Alexandria database"}, "values": {"mean_charges_e": {"Pd": 0.15, "Pt": -0.32, "Al": 2.27}, "charges_of_unlike_sites_e": {"Pt1": -0.37, "Pt2": -0.38, "Pt3": -0.27}, "mean_basin_volumes_Å3": {"Pd": 15.4, "Pt": 17.3, "Al": 4.6}}, "ground_state": {"method": "r²SCAN", "program": "our DFT code", "energy_above_hull_meV_per_atom": 81, "magnetic_order": "none"}, "run_times": {"this_property": ["Our DFT code, r²SCAN single point with Bader charges (11 atoms, 540 k-points): 69 s on 4 vCPUs (Intel Xeon)."]}}